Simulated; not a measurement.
{"material": "amorphous Ge₃₅Te₅₀Se₁₅", "nominal_atomic_percent": {"Ge": 35.0, "Se": 15.0, "Te": 50.0}, "how_its_cells_were_made": "A learned potential (a NEP) cooled 6 melts of about 100 atoms (starting temperature 1200 K) at 0.7 K/ps, under 0.3 GPa, and another, PET-MAD, annealed them. VASP, in r²SCAN+rVV10 without spin, then relaxed each glass's atoms and volume at 0 K. The melts were cooled under a load, which was chosen to bring six trial glasses near their measured densities. So fast a quench leaves more disorder than a real glass has, and the composition may really crystallise or unmix.", "cell": "Number 2 of 6. One cell's values scatter about the glass's.", "atoms_in_the_cell": {"Ge": 35, "Se": 15, "Te": 50}, "structure": {"method": "A learned potential's quench, last relaxed in r²SCAN+rVV10 by our DFT code.", "cubic_cell_side_angstrom": 14.851, "positions_angstrom": {"Ge": [[6.56, 13.17, 5.69], [9.71, 2.2, 11.05], [3.67, 9.62, 3.24], [11.02, 7.51, 0.15], [3.69, 13.6, 10.12], [11.73, 0.24, 9.52], [4.87, 4.98, 12.76], [9.35, 0.17, 2.87], [7.06, 9.94, 7.54], [14.01, 7.31, 12.72], [13.41, 6.48, 7.7], [14.8, 9.49, 9.63], [12.16, 9.84, 3.9], [10.83, 13.96, 13.45], [13.08, 13.89, 1.55], [0.64, 2.2, 1.64], [13.83, 4.51, 14.06], [0.48, 8.63, 4.37], [4.48, 8.82, 13.17], [6.52, 7.22, 5.0], [7.75, 5.0, 0.75], [11.11, 11.15, 0.52], [1.21, 10.33, 5.96], [7.66, 2.97, 4.81], [6.37, 11.55, 11.54], [9.35, 5.72, 7.71], [5.4, 0.15, 2.29], [2.63, 1.8, 10.42], [1.06, 3.24, 7.61], [7.42, 13.83, 11.12], [3.78, 2.25, 14.4], [8.91, 12.86, 9.3], [0.25, 13.16, 8.4], [14.49, 6.17, 2.28], [13.96, 0.49, 8.47]], "Se": [[0.95, 8.14, 11.37], [11.98, 1.56, 11.52], [14.53, 3.72, 3.13], [9.16, 7.06, 9.57], [2.85, 3.17, 1.55], [11.21, 12.76, 9.97], [5.91, 3.13, 13.86], [0.22, 2.25, 9.78], [2.48, 7.57, 3.55], [13.11, 5.2, 11.92], [9.24, 12.27, 14.37], [6.35, 10.31, 13.56], [5.57, 11.79, 7.35], [3.09, 11.29, 4.87], [4.26, 11.32, 10.47]], "Te": [[4.82, 6.73, 14.73], [14.09, 11.98, 6.3], [9.66, 1.49, 8.52], [9.59, 3.45, 14.3], [3.72, 3.45, 8.1], [11.22, 0.8, 0.91], [11.81, 14.72, 5.81], [4.38, 7.92, 10.71], [7.52, 3.95, 7.55], [5.46, 7.88, 7.27], [10.19, 8.9, 2.21], [0.46, 14.67, 2.72], [9.26, 10.03, 6.13], [12.55, 9.25, 13.7], [14.78, 11.87, 10.65], [9.19, 7.2, 5.41], [12.47, 8.5, 9.04], [3.23, 11.22, 1.21], [2.18, 9.88, 13.93], [3.29, 5.43, 6.1], [8.69, 7.18, 13.99], [5.62, 0.51, 10.1], [6.23, 9.0, 3.09], [8.22, 10.3, 9.97], [5.63, 0.69, 6.26], [9.04, 13.11, 6.58], [8.42, 0.68, 12.88], [14.31, 9.74, 2.29], [2.09, 9.32, 8.15], [6.45, 6.04, 10.93], [3.89, 1.2, 4.2], [5.38, 4.97, 4.24], [11.42, 12.34, 2.96], [12.12, 5.27, 1.15], [7.39, 1.78, 1.9], [6.25, 12.65, 3.13], [2.45, 3.62, 12.49], [13.51, 6.9, 5.08], [11.7, 4.51, 7.59], [14.43, 1.98, 14.11], [10.45, 2.12, 4.47], [14.08, 1.55, 6.11], [13.53, 12.69, 14.2], [9.32, 4.71, 11.81], [0.89, 6.27, 14.54], [0.91, 5.73, 8.53], [9.2, 4.7, 3.23], [2.03, 14.48, 11.92], [2.66, 13.88, 7.73], [4.07, 14.53, 14.83]]}}, "density": {"method": "The volume that VASP's r²SCAN+rVV10 gave after the learned potential's quench.", "known_error": "It was about 4% under the measured density in 32 chalcogenide glasses and films.", "g_per_cm3": 5.12}, "thermal_conductivity": {"method": "Calculated by the harmonic theory of Allen and Feldman, in r²SCAN+rVV10 without spin, by our plane-wave PAW DFT code. That relaxed the cell's atoms again at its volume, to 0.003 eV/Å, and found its force constants by perturbation theory, at 300 eV and Γ. They were interpolated to 4×4×4 wavevectors. The long-ranged forces of the Born charges are left out in this cell, where the filled and empty levels at that k-point, which may be a defect's, lie within 0.5 eV, and the levels there are smeared by 0.05 eV. A mode's diffusivity sums its couplings to the others by the heat flux, and we gave that sum's delta function a Gaussian's standard deviation of 0.31 meV, which is four spacings of the lower half of the modes. The modes have Bose–Einstein statistics, and the structure is frozen at every temperature. Anharmonicity, the long free paths of sound waves, any electrons' heat and a film's interfaces are left out.", "known_error": "It usually reads low, and it failed its check on changes. For about 35 chalcogenide glasses and films at room temperature, it gave a median of about 0.75 of the measured value, and 0.6 to 1.15 for eight in ten. Most bulk selenides read about 0.7, as did Ge₂Sb₂Te₅, the best-measured film, while one laboratory's films and two Te-rich glasses mostly read high. It followed the changes among bulk Ge–Ga–Se glasses, but among like tellurides it did worse than assuming none. Other temperatures are unchecked, and many such glasses soften or crystallise below 600 K.", "at_300_k_w_per_m_k": 0.145, "along_x_y_and_z_at_300_k_w_per_m_k": [0.135, 0.173, 0.128], "by_temperature_w_per_m_k": {"100 K": 0.136, "150 K": 0.141, "200 K": 0.144, "250 K": 0.145, "300 K": 0.145, "400 K": 0.146, "500 K": 0.146, "600 K": 0.146}}, "run_times": ["r²SCAN+rVV10 relaxation, perturbation theory and Allen–Feldman sums in our DFT code (100 atoms): 2,705 s on 16 vCPUs (AMD EPYC)."]}